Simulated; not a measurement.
{"formula": "MgIn2GeO6", "space_group": "R3", "property": "orbital make-up of the electronic states", "method": {"name": "r²SCAN, with Löwdin's projections of the states", "program": "our DFT code", "known_error": "In our tests on 61 crystals, our DFT code and VASP agreed within 0.05 eV on a centre and 1 point on a share nine times in ten, but another choice of orbitals often changes a share by 10 to 60% of itself, and typically moves a centre by 0.1 eV, or by 0.3 for an early metal's d and 0.7 for a metal's p."}, "notes": ["Our DFT code projects the states on free atoms' orbitals, made orthogonal by Löwdin's method, and our own script averages over energy, so counts and shares are approximate.", "A shell's centre is the mean energy of the middle 80% of its filled states, over all its element's atoms, and its marks are the means around their 10% and 90% points. Its count includes its share of the bonds, so a formally empty shell has one too.", "What a shell has below the lowest energy that is counted, as in the 2s bands of N, O and F, is left out, so its count can be short.", "Energies are from the valence-band top, and states are counted down to −12 eV, or −17 for In 5s and Ge 4s. A shell may have gaps between its marks, so its centre is a mean and needn't be a level. Weight in a distant band can pull a mark far out, and the centre too.", "The shares of the highest filled and the lowest empty state are means over any states that are degenerate with them. Those within 0.3 eV can differ, since a flatter band nearby can outweigh that state.", "These states are calculated without spin–orbit coupling, which would split In 5p.", "The remaining notes are on the crystal's structure and ground state.", "The gap in r²SCAN is typically 20 to 30% too narrow, by our tests."], "caution": "Some of these results are doubtful; see the notes after them.", "values": {"filled_shells": {"In 5s": {"electrons_per_atom": 0.6, "centre_eV": -4.6, "lower_mark_eV": -5.9, "upper_mark_eV": -2.5}, "In 5p": {"electrons_per_atom": 0.7, "centre_eV": -2.91, "lower_mark_eV": -4.7, "upper_mark_eV": -1.2}, "Ge 4s": {"electrons_per_atom": 0.6, "centre_eV": -7.03, "lower_mark_eV": -7.4, "upper_mark_eV": -5.9}, "Ge 4p": {"electrons_per_atom": 0.9, "centre_eV": -4.01, "lower_mark_eV": -5.0, "upper_mark_eV": -2.3}, "O 2p": {"electrons_per_atom": 5.0, "centre_eV": -2.05, "lower_mark_eV": -5.0, "upper_mark_eV": -0.4}}, "shares_within_0.3_eV_of_the_valence_band_top_percent": {"O 2p": 96, "the rest": 3}, "shares_within_0.3_eV_of_the_conduction_band_bottom_percent": {"In 5s": 38, "O 2p": 11, "Ge 4s": 8, "In 5p": 2, "Ge 4p": 1, "the rest": 40}, "shares_of_the_highest_filled_state_percent": {"O 2p": 97, "the rest": 3}, "shares_of_the_lowest_empty_state_percent": {"In 5s": 39, "Ge 4s": 8, "O 2p": 7, "In 5p": 1, "the rest": 44}}, "structure": {"cell": {"a": 5.249, "c": 13.837}, "sites": [["Mg", "3a", 0, 0, 0], ["In", "3a", 0, 0, 0.2176], ["In", "3a", 0, 0, 0.721], ["Ge", "3a", 0, 0, 0.5081], ["O", "9b", 0.0279, 0.7296, 0.5987], ["O", "9b", 0.0505, 0.3363, 0.1054]], "relaxed_in": "r²SCAN", "starting_structure": "a calculated one from the Alexandria database"}, "ground_state": {"method": "r²SCAN", "program": "our DFT code", "energy_above_hull_meV_per_atom": 42, "magnetic_order": "none"}, "notes_on_the_results": {"notes": ["The rest of the states lies in shells that aren't named, such as most elements' outer s, or in no orbital, as between the atoms. At the conduction-band bottom it is so large that the named shells are a poor description. Most metals' empty p shells aren't projected on, so their neighbours' counts and shares take in part of that weight."]}, "run_times": {"this_property": ["Our DFT code, r²SCAN single point with density of states (10 atoms, 6×6×6 k-mesh, 13×13×13 k-mesh for the density of states): 21 s on 16 vCPUs (AMD EPYC)."]}}